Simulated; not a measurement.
{"formula": "Sr2MnNi3As4", "space_group": "P-4m2", "property": "magnetic moments under pressure", "method": {"name": "r²SCAN, from cells of slightly less and more volume with the shape and atoms relaxed, at 0 K", "program": "dft", "known_error": "In our tests of r²SCAN on three strongly magnetic metals, the net moment's fall with pressure was within 12% of the measured one in two of them, but three times too small in YFe₂, and in 29 crystals whose d ln m/d ln V was 1 or more, another meta-GGA found no magnetic order in half, and typically differed by a factor of two in the rest."}, "notes": ["The remaining notes are on the crystal's structure and ground state.", "r²SCAN can give a metal moments that are too large, or that the real one lacks, and can choose the wrong order."], "structure": {"cell": {"a": 4.246, "c": 9.937}, "sites": [["Sr", "2g", 0, 0.5, 0.2588], ["Mn", "1a", 0, 0, 0], ["Ni", "1b", 0.5, 0.5, 0], ["Ni", "2g", 0, 0.5, 0.6111], ["As", "1c", 0.5, 0.5, 0.5], ["As", "1d", 0, 0, 0.5], ["As", "2g", 0, 0.5, 0.8613]], "relaxed_in": "r²SCAN", "starting_structure": "a calculated one from the Alexandria database"}, "values": {"log_moment_slope_with_log_volume": 0.58, "hydrostatic_bulk_modulus_GPa": 88.0}, "ground_state": {"method": "r²SCAN", "program": "dft", "energy_above_hull_meV_per_atom": 38, "magnetic_order": "ferromagnetic"}, "notes_on_the_results": {"notes": ["With 2% less and more volume (steps of 0.02 in ln V), and the shape and atoms relaxed, in the same magnetic order, the pressure changes by +1.85 and −1.67 GPa, which is a bulk modulus of 88.0 GPa. Each 1% of volume changes a by 0.33% and c by 0.34%.", "The integral of the spin density's size, which is 0.48 μB per atom, changes by −1.14% when squeezed and by +1.20% when stretched, so d ln m/d ln V is 0.58. The net moment changes by −0.008 and +0.002 μB per formula unit."]}, "run_times": {"this_property": ["r²SCAN relaxation in a fixed cell, 5 runs (10 atoms, 486 k-points, spin-polarised): from 20 s (1 step) to 40 s (4 steps) on 16 vCPUs (AMD EPYC), summing to 2.7 min."]}}